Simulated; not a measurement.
{"formula": "RbVBr5", "space_group": "Imm2", "property": "magnetic ground state among collinear orders", "method": {"name": "r²SCAN+U+rVV10 (U = 1 eV on V)", "program": "dft", "known_error": "On oxides and halides with a U in our tests, it told rightly whether a magnet has a net moment or is an antiferromagnet in 158 of 184, missed measured ordered moments by 0.3 μB on average, and gave an order to 10 of 11 that really have none. Its competing phases and elements may have used any of our builds. Put on one zero, their energies agreed within 0.13 meV per atom in nine of ten, but about one magnetic run in fifty ended in another state."}, "notes": ["The moments are spins alone, and a site's is that within a sphere whose radius is about 0.4 of its atom's shortest bond.", "A label such as Br2 counts that element's sites, in the structure's order.", "In our tests on five chlorides and bromides, the gap in r²SCAN with a U was up to 1.5 eV too narrow.", "A U can give moments to a compound with one d electron that really has none, as it does the metal SrVO₃, and VO₂, whose ions really pair."], "caution": "Some of these results are doubtful; see the notes after them.", "structure": {"cell": {"a": 7.533, "b": 8.568, "c": 8.618}, "sites": [["Rb", "2a", 0, 0, 0], ["V", "2b", 0, 0.5, 0.3048], ["Br", "2b", 0, 0.5, 0.5839], ["Br", "4c", 0.239, 0, 0.6577], ["Br", "4d", 0, 0.2135, 0.3209]], "relaxed_in": "r²SCAN+U+rVV10 (U = 1 eV on V)", "starting_structure": "a calculated one from the Alexandria database"}, "values": {"magnetic_order": "ferromagnetic", "kind_of_order_is_decided_in_this_method": false, "net_moment_μB_per_formula_unit": 1.0, "magnetisation_T": 0.042, "site_moments_μB": {"V": 1.06, "Br2": -0.05}, "list_of_orders": [{"order": "parallel spins", "energy_meV_per_magnetic_atom": 0}, {"order": "spins opposed in half of the V–V pairs at 7.15 Å", "energy_meV_per_magnetic_atom": 0.3}, {"order": "spins opposed in 3/4 of the V–V pairs at 7.15 Å", "energy_meV_per_magnetic_atom": 1.1}, {"order": "spins opposed in all of the V–V pairs at 7.15 Å", "energy_meV_per_magnetic_atom": 1.7}]}, "ground_state": {"method": "r²SCAN+U+rVV10", "program": "dft", "energy_above_hull_meV_per_atom": 156}, "notes_on_the_results": {"notes": ["By their coarse meshes of k-points, the list's energies can be several meV off.", "The magnetic order is undecided, since the lowest states are too close to rank with confidence. One of them has opposed spins and no net moment, and the values are for another. The spins lie 7.1 Å or more apart and hardly couple, so they would be paramagnetic at all but the lowest temperatures.", "This is the lowest state found from five collinear starts. The list's distances and energies, per V, are from rougher runs with fewer k-points, on the structure relaxed from parallel spins. With the full k-points, and relaxed only where that promised a gain, the best other state lies 0.3 meV per V higher. The gap depends on the order: in r²SCAN+U+rVV10 and on the same k-points, another state, with opposed spins and no net moment, has a gap that is 0.14 eV wider. The list leaves out the state without moments, which lies at +829.", "The electrons with a U may settle in several states, and this is the lowest that a search found in this cell."]}}